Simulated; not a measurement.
{"formula": "NdSb", "space_group": "Fm-3m", "property": "Seebeck coefficient against doping and temperature", "of": {"carriers": "holes"}, "method": {"name": "Boltzmann equation at a constant relaxation time, on HSE06's bands without spin–orbit coupling, as our own script fitted them to its levels and r²SCAN's", "program": "Our DFT code and BoltzTraP2 26.3.1", "known_error": "In our tests on five undoped semimetals at 300 K, it had the wrong sign in two, and missed the measured coefficients by 8 to 79 μV/K, while it gave another, Fe₂VAl, a false gap of about 1 eV. In later tests with our DFT code on ScAs and WSi₂, whose bands overlap by over 1 eV, it had the right signs, and missed their small coefficients by up to 7 μV/K. Our only test on a doped crystal whose bands overlap by over 0.1 eV in r²SCAN was Cu₃SbSe₄, which is really a semiconductor, and there it missed measured coefficients by up to 370 μV/K. Those tests were with spin–orbit coupling."}, "notes": ["Each mass is that of one parabolic band with as many holes and the same conductivity or Seebeck coefficient. Those are of the holes alone, and count the undoped crystal's own among them.", "While one sign of carrier conducts, the coefficient depends on how the relaxation time changes with energy, and not on its length. The second set of values has scattering in proportion to the density of states, which in doped crystals missed measurements by more, nearly always falling short, and sometimes had the wrong sign. Among undoped semimetals it had the measured sign in CoSi, NbP, NbAs, TaAs and ScAs, but on r²SCAN's bands not in Fe₂VAl.", "Doping only moves the Fermi level in the static crystal's bands, which is crude at 10²¹ per cm³. Phonon drag and polarons are left out, and whether the crystal can be so doped or so heated isn't calculated.", "The remaining notes are on the crystal's structure and ground state.", "Nd is calculated as trivalent, with its 4f electrons held in the core, so their moment and levels are left out. Its PAW file is pslibrary's, regenerated with an added f projector that was set by agreement with VASP.", "The ground state's values with spin–orbit coupling are our DFT code's without it, plus the changes that VASP finds in r²SCAN, since our DFT code can't add it with our PAW files that hold 4f electrons in the core."], "caution": "Some of these results are doubtful; see the notes after them.", "values": {"net_doping_per_cm3": [1e+18, 1e+19, 1e+20, 1e+21], "seebeck_coefficient_microvolt_per_K": {"300 K": [-3, -3, -3, 7], "600 K": [-7, -6, -5, 14], "900 K": [-9, -9, -7, 22]}, "seebeck_coefficient_with_scattering_by_density_of_states_microvolt_per_K": {"300 K": [0, 0, 0, -1], "600 K": [-1, -1, -1, -2], "900 K": [-2, -2, -2, -5]}, "conductivity_over_relaxation_time_1e18_per_ohm_m_s": {"300 K": [110, 110, 100, 110], "600 K": [110, 110, 110, 110], "900 K": [110, 110, 110, 120]}, "undoped_seebeck_coefficient_microvolt_per_K": {"300 K": -3, "600 K": -7, "900 K": -9}, "undoped_seebeck_coefficient_with_scattering_by_density_of_states_microvolt_per_K": {"300 K": 0, "600 K": -1, "900 K": -2}, "undoped_conductivity_over_relaxation_time_1e18_per_ohm_m_s": {"300 K": 110, "600 K": 110, "900 K": 110}, "undoped_carriers_of_each_sign_per_cm3": {"300 K": 3.5e+20, "600 K": 3.6e+20, "900 K": 3.9e+20}, "fermi_level_below_the_valence_band_top_eV": {"300 K": [0.55, 0.56, 0.59, 0.87], "600 K": [0.56, 0.56, 0.59, 0.87], "900 K": [0.56, 0.56, 0.59, 0.86]}, "conductivity_mass_in_electron_masses": {"300 K": [0.2, 0.2, 0.2, 0.28], "600 K": [0.2, 0.2, 0.21, 0.28], "900 K": [0.21, 0.21, 0.22, 0.29]}, "seebeck_mass_in_electron_masses": {"300 K": [0.35, 0.35, 0.35, 0.48], "600 K": [0.35, 0.35, 0.36, 0.49], "900 K": [0.36, 0.36, 0.37, 0.51]}, "highest_power_factor_over_relaxation_time_1e10_W_per_m_K2_s": {"300 K": 0.53, "600 K": 2.3, "900 K": 5.5}, "doping_at_that_power_factor_per_cm3": {"300 K": 1e+21, "600 K": 1e+21, "900 K": 1e+21}, "seebeck_coefficient_at_that_power_factor_microvolt_per_K": {"300 K": 7, "600 K": 14, "900 K": 22}, "overlap_of_these_bands_eV": 0.97}, "structure": {"cell": {"a": 6.37}, "sites": [["Nd", "4a", 0, 0, 0], ["Sb", "4b", 0.5, 0.5, 0.5]], "relaxed_in": "r²SCAN+rVV10", "starting_structure": "a measured one from the Crystallography Open Database"}, "ground_state": {"method": "r²SCAN+rVV10", "program": "our DFT code", "energy_above_hull_meV_per_atom": 0, "magnetic_order_without_4f_moments": "none"}, "notes_on_the_results": {"notes": ["The bands are r²SCAN's, corrected by a fit to HSE06's own levels at 58 k-points. Near the edges the fit misses a point that is left out of it by about 1 meV, on average.", "The bands have an overlap of 0.97 eV, against an overlap of 0.95 eV in r²SCAN. A narrow gap or an overlap can change much with the method, and these results with it. The 4f electrons of Nd are held in the core. That leaves out their moments, which would scatter the carriers, and their levels, which may lie in the gap and trap them.", "Within 0.3 eV of their top, the valence bands have maxima at Γ (one valley, shared by 3 bands).", "These bands leave out spin–orbit coupling, which our DFT code can't give with the PAW files that we made to hold 4f in the core. It would change the coefficient wherever it splits or moves a band's edge, and may well split the holes', which several bands share. In VASP's r²SCAN, the bands have an overlap of 1.10 eV with it, and an overlap of 0.93 eV without.", "BoltzTraP2 interpolated the bands from 507 k-points that symmetry leaves distinct, and misses further points in and around the overlap by about 2 meV.", "If the real crystal has a gap, even HSE06 may leave it too narrow or closed, since the structure was relaxed without one, which can move the bonds that set it.", "The undoped crystal's own electrons and holes change the coefficient by 10 μV/K or more up to 10²⁰ per cm³ at 300 K, up to 10²¹ at 600 K and up to 10²¹ at 900 K, and the second set's often at heavier doping and lower temperature too. Those values, of which some even have their sign reversed, hang on the overlap, and on giving electrons and holes the same relaxation time.", "The undoped values hang on the overlap, and the coefficient above all on the assumption that electrons and holes have the same relaxation time.", "The highest power factor is sought among the dopings of 10¹⁷ to 10²¹ per cm³ that give the coefficient the carriers' own sign, and leave the Fermi level within 0.5 eV of the overlap. At 300, 600 and 900 K it is still rising at one of those limits. At 300, 600 and 900 K its coefficient is under 100 μV/K in size, so the carriers' own conduction of heat would leave a poor thermoelectric."]}, "run_times": {"this_property": ["Our DFT code, r²SCAN single point, 2 runs (2 atoms): 3 s (5×5×5 k-mesh) and 5 s (15×15×15 k-mesh) on 4 vCPUs (AMD EPYC).", "Our DFT code, r²SCAN single point with band energies, 7 runs (2 atoms, 9×9×9 k-mesh): from 4 s (bands at 132 k-points) to 6 s (bands at 241 k-points) on 4 vCPUs (AMD EPYC), summing to 33 s.", "Gaussian-process model of a hybrid's correction to the bands, 3 runs: 2 s each on 4 vCPUs, summing to 6 s.", "Our DFT code, HSE06 single point with band energies, 2 runs (2 atoms, 5×5×5 k-mesh, light settings): 33 s (bands at 20 k-points) and 57 s (bands at 28 k-points) on 16 vCPUs (AMD EPYC).", "BoltzTraP2, band interpolation and Boltzmann transport (2 atoms, 6 bands, 507 irreducible k-points): 20 s on 4 vCPUs (AMD EPYC).", "BoltzTraP2, band interpolation and search for valleys (2 atoms, 6 bands, 507 irreducible k-points): 20 s on 4 vCPUs (AMD EPYC).", "Together these used 30 vCPU-minutes."]}}